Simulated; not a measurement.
{"formula": "Ag4ZnGa4", "space_group": "I4/mmm", "property": "plasma frequency and Fermi velocity", "method": {"name": "r²SCAN", "program": "The DFT code and BoltzTraP2 26.3.1", "known_error": "In our tests on 28 metals, its plasma frequencies missed the measured ones by 13% in the median and were mostly too high, most of all in the magnets Fe and FeSn, at 1.7 and 2.6 times the measured."}, "notes": ["BoltzTraP2 interpolated the bands from 828 irreducible k-points. The sums over the Fermi surface are at 300 K, without spin–orbit coupling. The plasma frequency is Drude's, unscreened. All electrons are taken to have one mean free path λ, which isn't calculated. Correlations that make electrons heavier are left out."], "structure": {"cell": {"a": 8.687, "c": 3.992}, "sites": [["Ag", "8h", 0.3354, 0.3354, 0], ["Zn", "2a", 0, 0, 0], ["Ga", "8i", 0.3344, 0, 0]], "relaxed_in": "r²SCAN", "starting_structure": "a calculated one from the Alexandria database"}, "values": {"plasma_frequency_eV": 6.45, "rms_fermi_velocity_1e5_m_per_s": 9.57, "resistivity_times_mean_free_path_1e-16_ohm_m2": 12.4, "lowest_plasma_frequency_eV": 5.68, "highest_plasma_frequency_eV": 7.77, "resistivity_times_mean_free_path_along_best_axis_1e-16_ohm_m2": 9.44, "resistivity_times_mean_free_path_along_worst_axis_1e-16_ohm_m2": 14.6}, "ground_state": {"method": "r²SCAN", "program": "dft", "energy_above_hull_meV_per_atom": 83, "magnetic_order": "none"}, "notes_on_the_results": {"notes": ["The plasma frequency is 5.68 eV in the ab plane and 7.77 along c, with a root mean square of 6.45. On their own k-mesh, these sums have 0.29 states per eV and atom at the Fermi level.", "The resistivity times λ is 14.6 × 10⁻¹⁶ Ω m² in the ab plane and 9.44 along c, with a harmonic mean of 12.4."]}, "run_times": {"this_property": ["r²SCAN single point with band energies (9 atoms, 320 k-points, bands at 78 k-points): 15 s on 4 vCPUs (AMD EPYC).", "r²SCAN single point with band energies, 6 runs (9 atoms, 320 k-points): from 8 s (bands at 150 k-points) to 14 s (bands at 320 k-points) on 16 vCPUs (AMD EPYC), summing to 72 s.", "BoltzTraP2, band interpolation and Boltzmann transport, 4 runs (9 atoms, 7 bands): from 12 s (357 irreducible k-points) to 23 s (828 irreducible k-points) on 4 vCPUs (Intel Xeon), summing to 63 s.", "Together these used 24 vCPU-minutes."]}}